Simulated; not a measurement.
{"title": "In (adatom) + Si (top layer) → In (top layer) + Si (adatom), on Si₀.₅Ge₀.₅(001)-2×1, strained to the lattice of Si (−2.0%), with its path", "sort": "an adatom's exchange into the top layer", "process": "epitaxy on Si₀.₅Ge₀.₅ from the vapour, or its doping, pretreatment or contamination", "equation": "In (adatom) + Si (top layer) → In (top layer) + Si (adatom)", "surface": "Si₀.₅Ge₀.₅(001)-2×1, strained to the lattice of Si (−2.0%): rows of dimers, eight to a cell. It is clean. Before the step it holds one adatom, in the lowest place that was found outside the top layer. The displaced atom ends wherever the lowest path that was found leaves it, which needn't be its own lowest place.", "series": [{"series": "an adatom's exchange into the top layer, as the crystal changes (dopant: In; face: (001)-2×1; cover: none; strain: that of growth on Si)", "what_changes": "the crystal", "here": "Si₀.₅Ge₀.₅"}, {"series": "an adatom's exchange into the top layer, as the dopant changes (crystal: Si₀.₅Ge₀.₅; face: (001)-2×1; cover: none; strain: that of growth on Si)", "what_changes": "the dopant", "here": "In"}], "method": {"slab": "The slab has 7 atomic layers, and was built, before its strain, at the weighted mean of the r²SCAN+rVV10 lattice constants of Si and Ge. Its atoms are in one fixed random arrangement, apart from the site's, and other arrangements would give other values. Its lowest two layers are held, as is the underside's ending of H. The top's reconstruction and cover were chosen, and weren't tested against others. For this record DFT relaxed all but the 64 held atoms of the slab's 145 (InGe₅₅Si₅₇H₃₂), in a periodic cell of 15.37 by 15.37 Å at 90° (2.36 nm²) that is 25 Å high.", "dft": "Plane-wave PAW DFT in our DFT code, with a cutoff of 510 eV (around which the plane waves fade out), the single k-point (0.25, 0.25), Gaussian smearing of 0.02 eV and a dipole correction. Structures were converged on r²SCAN+rVV10's own forces, to 0.03 eV/Å unless a doubt says otherwise, by our optimiser, in which a learned potential only chooses the next point. Each energy is then a single point with a search for lower electronic states, magnetic ones included. The values in HSE06-D3(BJ), rev-vdW-DF2 and RPBE are such single points on r²SCAN+rVV10's structures, and not those methods' own minima or saddles. RPBE has no dispersion term, so can put a state that dispersion binds, as it does a large adsorbed molecule, far too high.", "search": "Paths were searched with the potential PET-MAD (PET-MAD-S 1.6, learned from r²SCAN without spin), with D3(BJ) added. It relaxed 45 chains of images to 5 given ends, and found 45 paths, repeats included. 8 of the lowest paths were then tried in DFT. The record gives one that runs downhill from the gas if there is one, and otherwise the lowest, preferring those without side reactions. Each saddle has a negative curvature in DFT, and was followed down on both sides. A lower path, or another reaction altogether, may exist.", "zero_point_terms": "They are harmonic, from the vibrations of 6 atoms at and around the reacting bonds, with all the others held. Each is for r²SCAN+rVV10's own states, and needn't suit a method whose value is between others. ", "warnings": "The optimiser's points go through the program's interface for dynamics, which can warn of a trajectory's energy whenever the search jumps to an unrelated structure. A real change of electronic state at a given structure shows against its single point, and is then listed as a doubt."}, "known_errors": ["This sort of step hasn't been checked against measurements. Where 17 of our saddles' energies from the gas were set against experiments, mostly for small molecules on silicon and metals, r²SCAN+rVV10 was off by 0.38 eV on average (70% of their mean size), and too low in 16. On the same structures the error was 0.30 eV (55%) in rev-vdW-DF2, 0.28 eV (51%) in RPBE.", "In 94 random steps of this kind, a second search with two to four times the tries found a path more than 0.1 eV lower, or one with no barrier, in 6, where barriers averaged 1.0 eV. Six slower ones hadn't ended, and neither search can find a mechanism that wasn't among its routes.", "On our structures, mostly of non-metals, VASP's single points repeated 133 of r²SCAN+rVV10's barriers to 0.008 eV on average (1% of their mean size), and 159 reaction energies to 0.012 eV (1%). A finer k-mesh moved such values by under 0.01 eV on average (under 1%), and by 0.17 eV at most.", "Energies are electronic ones, extrapolated to no smearing, with no zero-point, thermal or entropy terms and no spin–orbit coupling. They hold for this slab and coverage, and the slab's size wasn't varied for this case."], "doubts": ["Some of these results are doubtful; see the notes after them."], "reacting_bonds": {"site_and_mechanism": "the In adatom takes a top Si atom's place, and pushes it out onto the surface"}, "outcome": "4 saddles were found on the path.", "values": [{"quantity": "barrier", "definition": "The energy of saddle 2 less that of the surface before the step. It's the path's largest rise from a minimum to a later saddle.", "eV": {"r²SCAN+rVV10": 1.85, "HSE06-D3(BJ)": 1.91, "rev-vdW-DF2": 1.77, "RPBE": 1.77}, "agreement": "The slab's 3 methods with dispersion span 0.14 eV, or 8% of r²SCAN+rVV10's value.", "zero_point_term_to_add_eV": {"r²SCAN+rVV10": -0.02}}, {"quantity": "reverse barrier", "definition": "The energy of saddle 2 less that of the path's end. It's the largest such rise on the way back from the path's end.", "eV": {"r²SCAN+rVV10": 1.04, "HSE06-D3(BJ)": 0.94, "rev-vdW-DF2": 0.89, "RPBE": 0.86}, "agreement": "The slab's 3 methods with dispersion span 0.15 eV, or 14% of r²SCAN+rVV10's value.", "zero_point_term_to_add_eV": {"r²SCAN+rVV10": -0.02}}, {"quantity": "reaction energy", "definition": "The energy of the path's end less that of the surface before the step. It's negative where the step releases energy. The product is the minimum in which this path ends, and may not be the lowest.", "eV": {"r²SCAN+rVV10": 0.81, "HSE06-D3(BJ)": 0.97, "rev-vdW-DF2": 0.88, "RPBE": 0.91}, "agreement": "The slab's 3 methods with dispersion agree on the sign, and span 0.16 eV, or 20% of r²SCAN+rVV10's value. RPBE, without dispersion, has the same sign as r²SCAN+rVV10.", "zero_point_term_to_add_eV": {"r²SCAN+rVV10": 0.0}}], "rate_constants": {"about": "log₁₀ of rates in s⁻¹ over one saddle at one site, by harmonic transition-state theory. Each takes its method's energies, and r²SCAN+rVV10's quantum vibrations of the atoms that the zero-point terms cover, with those under 50 cm⁻¹ raised to that. The spread is that of the methods with dispersion. It isn't the whole error, since tunnelling, other paths, anharmonic motion and the other atoms' entropy are left out. None is given where a barrier is too low for the theory, or from a molecule that the method binds by under 3kT. They haven't been checked against measurements, and aren't rates of growth or etching.", "tables": [{"of": "From the surface before the step over saddle 2.", "rates": [{"celsius": 400, "log10_per_second": {"r²SCAN+rVV10": -0.9, "HSE06-D3(BJ)": -1.4, "rev-vdW-DF2": -0.3, "RPBE": -0.3}, "spread_in_decades": 1.1}, {"celsius": 600, "log10_per_second": {"r²SCAN+rVV10": 2.2, "HSE06-D3(BJ)": 1.9, "rev-vdW-DF2": 2.7, "RPBE": 2.7}, "spread_in_decades": 0.8}, {"celsius": 800, "log10_per_second": {"r²SCAN+rVV10": 4.2, "HSE06-D3(BJ)": 4.0, "rev-vdW-DF2": 4.6, "RPBE": 4.6}, "spread_in_decades": 0.6}, {"celsius": 1000, "log10_per_second": {"r²SCAN+rVV10": 5.6, "HSE06-D3(BJ)": 5.4, "rev-vdW-DF2": 5.9, "RPBE": 5.9}, "spread_in_decades": 0.5}]}, {"of": "Backwards from the path's end over saddle 2. ", "rates": [{"celsius": 400, "log10_per_second": {"r²SCAN+rVV10": 5.3, "HSE06-D3(BJ)": 6.0, "rev-vdW-DF2": 6.4, "RPBE": 6.6}, "spread_in_decades": 1.1}, {"celsius": 600, "log10_per_second": {"r²SCAN+rVV10": 7.1, "HSE06-D3(BJ)": 7.6, "rev-vdW-DF2": 7.9, "RPBE": 8.1}, "spread_in_decades": 0.8}, {"celsius": 800, "log10_per_second": {"r²SCAN+rVV10": 8.2, "HSE06-D3(BJ)": 8.6, "rev-vdW-DF2": 8.9, "RPBE": 9.0}, "spread_in_decades": 0.7}, {"celsius": 1000, "log10_per_second": {"r²SCAN+rVV10": 8.9, "HSE06-D3(BJ)": 9.3, "rev-vdW-DF2": 9.6, "RPBE": 9.7}, "spread_in_decades": 0.7}]}]}, "notes": ["Where two minima follow each other on the path, the saddle between them wasn't located. They can differ in conformation or in bonding.", "Some of this surface's bare mixed dimers have Si up, as a row's tilts were started alternating. ", "HSE06-D3(BJ)'s values are less sure, since the program warned of the surface before the step, saddle 1, saddle 2, saddle 3, saddle 4 and the path's end (dispersion reference change, gap may close)."], "states": {"about": "All of these are r²SCAN+rVV10's, unless a key names another method. An atom's number is its place in the cell, and a bonded neighbour is any atom within about 1.3 times the sum of the covalent radii, which at a saddle can be a mere contact. Energies count from the surface before the step, with any arriving gas far away. An imaginary wavenumber is from DFT's curvature along a direction that the optimiser's model gave, so its size is a lower limit. Bader's charges are left out where their basins were doubtful, and on a slab with covalent bonds between like atoms, where their signs can mislead. Löwdin's are on another scale, and are too positive by the electrons that their orbitals miss, as their mean shows. Atoms' moments are Hirshfeld's. A slab's gap and edges are those of the whole thin slab at its k-points, surface states and underside included, so they aren't the material's own. Those points omit Γ, so they can overstate even the slab's gap, and serve only to compare states. The dipole is the whole cell's, and is positive where its positive end is on top.", "in_order": [{"state": "the surface before the step", "is": "a minimum", "energy_eV": 0.0, "bonded_neighbours_Å": {"Si8": "Ge24 2.39, Ge20 2.40, Ge7 2.62, In145 2.68", "In145": "Si5 2.65, Si8 2.68"}, "loewdin_charges_e": {"Si8": 0.06, "In145": 0.39, "mean of all atoms": 0.03}, "moments_muB": {"cell": 1.0, "Si11": 0.42}, "gap_eV": {"r²SCAN+rVV10": 0.45, "HSE06-D3(BJ)": 0.72}, "band_edges_from_the_vacuum_eV": {"r²SCAN+rVV10": {"highest_filled": -5.01, "lowest_empty": -4.55}, "HSE06-D3(BJ)": {"highest_filled": -5.11, "lowest_empty": -4.38}}, "dipole_e_Å": -0.01}, {"state": "the path's start", "is": "a minimum", "energy_eV": 0.0}, {"state": "intermediate 1", "is": "a minimum", "energy_eV": 1.37, "other_bonds_since_the_reactants": "Ge4–Si8 formed, and Si8–Ge24 parted"}, {"state": "saddle 1", "is": "a saddle", "energy_eV": 1.45, "imaginary_wavenumber_per_cm": 121, "bonded_neighbours_Å": {"Si8": "Ge20 2.39, Ge4 2.48, Ge7 2.60, In145 2.70", "In145": "Si8 2.70, Si5 2.71, Ge24 2.92, Ge20 3.30"}, "loewdin_charges_e": {"Si8": 0.07, "In145": 0.29, "mean of all atoms": 0.03}, "moments_muB": {"cell": 1.0, "Ge7": 0.28, "Si11": 0.21}, "gap_eV": {"r²SCAN+rVV10": 0.24, "HSE06-D3(BJ)": 0.42}, "dipole_e_Å": -0.12, "other_bonds_since_the_reactants": "Ge4–Si8 formed, and Si8–Ge24 parted"}, {"state": "intermediate 2", "is": "a minimum", "energy_eV": 1.22, "other_bonds_since_the_reactants": "Ge4–Si8 and Ge24–In145 formed, and Si8–Ge24 parted"}, {"state": "saddle 2", "is": "a saddle", "energy_eV": 1.85, "imaginary_wavenumber_per_cm": 66, "bonded_neighbours_Å": {"Si8": "Ge7 2.45, Ge4 2.90, In145 2.52", "In145": "Si8 2.52, Ge24 2.56, Ge20 2.76, Ge7 3.12"}, "loewdin_charges_e": {"Si8": 0.1, "In145": 0.18, "mean of all atoms": 0.04}, "moments_muB": {"cell": 1.0, "Ge7": 0.36}, "gap_eV": {"r²SCAN+rVV10": 0.39, "HSE06-D3(BJ)": 0.67}, "dipole_e_Å": -0.16, "other_bonds_since_the_reactants": "Ge4–Si8, Ge7–In145, Ge20–In145 and Ge24–In145 formed, and Si5–In145, Si8–Ge20 and Si8–Ge24 parted"}, {"state": "intermediate 3", "is": "a minimum", "energy_eV": 1.23, "other_bonds_since_the_reactants": "Si3–Si8, Ge7–In145, Ge20–In145 and Ge24–In145 formed, and Si5–In145, Si8–Ge20 and Si8–Ge24 parted"}, {"state": "saddle 3", "is": "a saddle", "energy_eV": 1.4, "imaginary_wavenumber_per_cm": 234, "bonded_neighbours_Å": {"Si8": "Ge7 2.39, Si3 2.55, In145 2.67", "In145": "Ge20 2.60, Ge24 2.63, Ge7 2.87, Si8 2.67"}, "loewdin_charges_e": {"Si8": 0.07, "In145": 0.24, "mean of all atoms": 0.04}, "moments_muB": {"cell": 1.0, "Si15": 0.26, "Ge4": 0.25}, "gap_eV": {"r²SCAN+rVV10": 0.16, "HSE06-D3(BJ)": 0.35}, "dipole_e_Å": -0.12, "other_bonds_since_the_reactants": "Si3–Si8, Ge7–In145, Ge20–In145 and Ge24–In145 formed, and Si5–In145, Si8–Ge20 and Si8–Ge24 parted"}, {"state": "intermediate 4", "is": "a minimum", "energy_eV": 1.27, "other_bonds_since_the_reactants": "Si3–Si8, Ge7–In145, Ge20–In145 and Ge24–In145 formed, and Si5–In145, Si8–Ge20 and Si8–Ge24 parted"}, {"state": "saddle 4", "is": "a saddle", "energy_eV": 1.34, "imaginary_wavenumber_per_cm": 84, "bonded_neighbours_Å": {"Si8": "Si3 2.41, Ge7 2.55, In145 2.86", "In145": "Ge20 2.58, Ge24 2.60, Ge7 2.76, Si8 2.86"}, "loewdin_charges_e": {"Si8": 0.12, "In145": 0.3, "mean of all atoms": 0.04}, "moments_muB": {"cell": 1.0, "Ge4": 0.41}, "gap_eV": {"r²SCAN+rVV10": 0.49, "HSE06-D3(BJ)": 0.79}, "dipole_e_Å": -0.13, "other_bonds_since_the_reactants": "Si3–Si8, Ge7–In145, Ge20–In145 and Ge24–In145 formed, and Si5–In145, Si8–Ge20 and Si8–Ge24 parted"}, {"state": "the path's end", "is": "a minimum", "energy_eV": 0.81, "bonded_neighbours_Å": {"Si8": "Si3 2.32, Ge4 2.34, In145 2.94", "In145": "Ge20 2.67, Ge7 2.67, Ge24 2.73, Ge19 3.23, Si8 2.94"}, "loewdin_charges_e": {"Si8": 0.09, "In145": 0.23, "mean of all atoms": 0.04}, "moments_muB": {"cell": 1.0, "Si11": 0.47}, "gap_eV": {"r²SCAN+rVV10": 0.48, "HSE06-D3(BJ)": 0.75}, "dipole_e_Å": -0.08, "other_bonds_since_the_reactants": "Si3–Si8, Ge4–Si8, Ge7–In145, Ge19–In145, Ge20–In145 and Ge24–In145 formed, and Si5–In145, Ge7–Si8, Si8–Ge20 and Si8–Ge24 parted"}]}, "structures": {"about": "Positions in Å of the reacting groups and the atoms that hold them, with the vacuum along +z. The slab is periodic in its plane, so two bonded atoms may be printed a cell apart. The minima and saddles are r²SCAN+rVV10's.", "the path's start": "Si3 8.23 -0.03 15.57; Ge4 10.50 -0.06 14.87; Si5 15.95 3.86 15.21; Ge7 8.36 3.74 15.93; Si8 10.94 3.76 15.43; Ge19 7.85 1.96 14.21; Ge20 11.47 1.95 13.95; Ge24 11.55 5.63 14.07; In145 13.50 3.79 16.20", "saddle 1": "Si3 7.98 -0.19 15.59; Ge4 10.33 0.16 15.35; Si5 15.80 3.91 15.20; Ge7 8.43 3.53 15.77; Si8 10.80 2.51 15.98; Ge19 7.78 1.79 14.15; Ge20 11.41 2.07 13.71; Ge24 11.69 5.59 14.23; In145 13.19 3.75 15.92", "saddle 2": "Si3 8.11 -0.14 15.55; Ge4 10.43 0.16 14.89; Si5 16.31 3.90 14.83; Ge7 8.26 3.58 15.46; Si8 9.94 2.34 16.75; Ge19 7.67 1.71 14.03; Ge20 11.41 2.20 13.99; Ge24 11.59 6.03 14.01; In145 11.28 4.25 15.82", "saddle 3": "Si3 8.45 0.29 15.34; Ge4 10.78 -0.16 14.93; Si5 16.34 3.88 14.83; Ge7 7.83 3.75 15.43; Si8 8.84 2.21 16.96; Ge19 7.70 1.97 13.81; Ge20 11.56 1.77 13.84; Ge24 11.51 5.68 14.31; In145 10.69 3.52 15.56", "saddle 4": "Si3 8.39 0.18 15.24; Ge4 10.88 -0.05 15.30; Si5 16.33 3.89 14.83; Ge7 7.80 3.66 15.67; Si8 9.02 1.79 16.92; Ge19 7.73 2.00 13.86; Ge20 11.55 1.74 13.86; Ge24 11.54 5.77 14.26; In145 10.54 3.62 15.32", "the path's end": "Si3 8.37 0.10 15.32; Ge4 11.05 -0.19 15.21; Si5 16.33 3.89 14.84; Ge7 7.61 3.86 15.90; Si8 9.85 0.87 16.93; Ge19 7.70 2.07 14.14; Ge20 11.54 1.79 13.96; Ge24 11.60 5.49 14.40; In145 10.23 3.45 15.58"}, "notes_on_the_results": {"doubts": ["Intermediate 1 lies 1.37 eV above the path's start. No path up to it was converged, so a higher saddle may lie there."]}, "run_times": ["relaxations with the learned potential PET-MAD and D3(BJ), 5 runs (145 atoms): 84 to 784 s each on 8 vCPUs (AMD EPYC).", "r²SCAN+rVV10 relaxation in our DFT code, with the learned potential PET-MAD choosing the steps, 11 runs (145 atoms): 322 to 1,931 s each on 16 vCPUs (AMD EPYC, Intel Xeon).", "r²SCAN+rVV10 single point in our DFT code, with a search for lower electronic states, 21 runs (145 atoms): 170 to 1,217 s each on 16 vCPUs (AMD EPYC, AMD EPYC 9755, Intel Xeon).", "search for the step's paths with the learned potential PET-MAD and D3(BJ), 2 runs (145 atoms): 3,985 to 6,119 s each on 16 vCPUs (AMD EPYC).", "r²SCAN+rVV10 search for saddles and their ends in our DFT code, with the learned potential PET-MAD choosing the steps, 2 runs (145 atoms): 25,052 to 48,955 s each on 16 vCPUs (AMD EPYC).", "search for the lowest product with the learned potential PET-MAD and D3(BJ) (145 atoms): 144 s on 16 vCPUs (AMD EPYC).", "rev-vdW-DF2 single point in our DFT code, with a search for lower electronic states, 2 runs (145 atoms): 284 to 676 s each on 16 vCPUs (AMD EPYC 9755, Intel Xeon 6975P-C).", "RPBE single point in our DFT code, with a search for lower electronic states, 2 runs (145 atoms): 220 to 442 s each on 16 vCPUs (AMD EPYC 9755, Intel Xeon 6975P-C).", "HSE06-D3(BJ) single point in our DFT code, with a search for lower electronic states, 2 runs (145 atoms): 32 to 39 s each on one H100.", "r²SCAN+rVV10 force constants by finite differences in our DFT code, 8 runs (145 atoms): 1,194 to 5,776 s each on 16 vCPUs (AMD EPYC, Intel Xeon, Intel Xeon 6975P-C).", "rev-vdW-DF2 single points on 5 structures in our DFT code, with a search for lower electronic states (145 atoms): 1,319 s on 16 vCPUs (Intel Xeon).", "RPBE single points on 5 structures in our DFT code, with a search for lower electronic states (145 atoms): 878 s on 16 vCPUs (AMD EPYC).", "HSE06-D3(BJ) single points on 5 structures in our DFT code, with a search for lower electronic states (145 atoms): 171 s on one H100."]}